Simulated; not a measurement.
{"formula": "MgTaCo2", "space_group": "P4/mmm", "property": "electric field gradients and quadrupole couplings", "method": {"name": "r²SCAN", "program": "dft", "known_error": "In our tests on 74 crystals, none a known magnet or with a U, 83 quadrupole couplings lay typically 10% from the measured ones, but small ones can be far off, and in four salts with nearly degenerate d orbitals Fe's Mössbauer splittings were mostly 1.6 to 3 times too large."}, "notes": ["The gradients are for atoms at rest. Vzz is the tensor's principal value of largest size. A coupling is the size of eQVzz/h, for the isotope's tabulated quadrupole moment Q (Stone, IAEA, INDC(NDS)-0833, 2021).", "Spin–orbit coupling is left out, which can move the gradients at and beside Ta. In our tests it moved some heavy elements' by next to nothing, and Bi's in Bi₂Se₃ by over half.", "The gradients are those of the magnetic state, whose order, uneven filling of the orbitals or slight distortion can give a site a gradient or an asymmetry that the structure's symmetry forbids. Where it makes a site's atoms differ, the largest is given. An NQR line leaves out the hyperfine field of that order, which would split it.", "The remaining notes are on the crystal's structure and ground state.", "r²SCAN puts the magnetic metals Cr, Fe and Co too low in energy beside many of their compounds, so one that has been made can seem unstable, most of all where that element is among its competing phases.", "r²SCAN can give a metal moments that are too large, or that the real one lacks, and can choose the wrong order."], "caution": "Some of these results are doubtful; see the notes after them.", "values": {"sites": {"Mg": {"Vzz_1e21_V_per_m2": -0.87, "asymmetry": 0.0, "isotope": "25Mg", "quadrupole_coupling_size_MHz": 4.2, "highest_NQR_line_MHz": 1.26}, "Ta": {"Vzz_1e21_V_per_m2": 10.5, "asymmetry": 0.0, "isotope": "181Ta", "quadrupole_coupling_size_MHz": 803, "highest_NQR_line_MHz": 172}, "Co": {"Vzz_1e21_V_per_m2": -3.05, "asymmetry": 0.0, "Vzz_axis": "along c (towards a neighbouring Co)", "isotope": "59Co", "quadrupole_coupling_size_MHz": 30.9, "highest_NQR_line_MHz": 6.63}}}, "structure": {"cell": {"a": 3.046, "c": 6.278}, "sites": [["Mg", "1a", 0, 0, 0], ["Ta", "1b", 0, 0, 0.5], ["Co", "2h", 0.5, 0.5, 0.2788]], "relaxed_in": "r²SCAN", "starting_structure": "a calculated one from the Alexandria database"}, "ground_state": {"method": "r²SCAN", "program": "dft", "energy_above_hull_meV_per_atom": 7, "magnetic_order": "antiferromagnetic"}, "notes_on_the_results": {"notes": ["By Löwdin's projections, Co's d orbitals hold 7.89 electrons, and dxy + dx²−y² − (dxz + dyz)/2 − dz² is −0.08, with z along the axis of Vzz. These counts move charge from anions to cations, so they compare only between sites with like neighbours, and to about 0.03 electron. A positive imbalance makes Vzz more positive, but uneven p orbitals, which aren't counted, often outweigh it.", "At Mg and Ta, a coarser mesh of k-points may change the gradient by up to a quarter, or by 0.04 × 10²¹ V/m² where it is small."]}, "run_times": {"this_property": ["r²SCAN single point with electric field gradients, 2 runs (8 atoms, spin-polarised): 13 s (1,734 k-points) and 38 s (3,528 k-points) on 16 vCPUs (AMD EPYC).", "r²SCAN single point (8 atoms, 768 k-points, spin-polarised): 45 s on 4 vCPUs (AMD EPYC).", "Together these used 17 vCPU-minutes."]}}